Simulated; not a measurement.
{"formula": "KBH4", "space_group": "P4_2/nmc", "property": "relaxed structure and ground state", "method": {"name": "vdW-DF2", "program": "VASP 6.6.1", "in_general": "The crystal is relaxed with density functional theory in VASP, a plane-wave PAW code, using vdW-DF2, a nonlocal van der Waals functional, with spin. DFT starts from a learned potential's guess (PET-MAD or PET-OMat) where that lies near the starting structure, and from the starting structure too where the guess goes far. A few collinear magnetic orders are tried wherever a moment survives, and the relaxation keeps the starting symmetry unless such an order lowers it. All this is at 0 K, for perfectly ordered crystals, without zero-point energy, spin–orbit coupling or a Hubbard U. VASP gives the energies, forces and stresses, and our own optimiser moves the atoms and the cell, with the stress corrected for the finite cutoff.", "caveats": ["At room temperature it is cubic, with its BH₄ ions oriented at random. This is the ordered tetragonal form that it takes when cold."]}, "structure": {"origin_choice": 2, "cell": {"a": 4.713, "c": 6.59}, "sites": [["K", "2a", 0.75, 0.25, 0.75], ["B", "2b", 0.75, 0.25, 0.25], ["H", "8g", 0.25, 0.5379, 0.6428]], "relaxed_in": "vdW-DF2", "starting_structure": "a measured one, of the deuterated compound, from the Crystallography Open Database", "before_relaxation": {"space_group": "P4_2/nmc", "origin_choice": 2, "cell": {"a": 4.684, "c": 6.571}, "sites": [["K", "2a", 0.75, 0.25, 0.75], ["B", "2b", 0.75, 0.25, 0.25], ["H", "8g", 0.25, 0.54, 0.644]]}}, "values": {"volume_Å3_per_atom": 12.2, "density_g_per_cm3": 1.22, "formation_energy_eV_per_atom": -0.507, "band_gap_eV": 6.14, "least_direct_gap_eV": 6.15, "magnetic_order": "none"}, "measured": ["Measured at an unlisted temperature: a = 4.684 Å and c = 6.571 Å (Renaudin et al., Journal of Alloys and Compounds 375, 98, 2004; COD 1533050). That crystal had deuterium in place of hydrogen. The relaxed volume is 1.5% larger. In the measured cell, the relaxed fractional coordinates put every atom within 0.02 Å of its measured place."], "notes_on_the_results": {"notes": ["Relaxed KBH₄: space group P4_2/nmc, 12 atoms in the primitive cell, 12.20 Å³ per atom, 1.22 g/cm³", "Neighbours: K has 12 H (4 at 2.78 and 8 at 2.81 Å). B has 4 H at 1.22 Å. H has 1 B at 1.22 Å and 3 K (1 at 2.78 and 2 at 2.81 Å).", "Formation energy: −0.507 eV per atom, from bcc K (space group Im-3m), α-rhombohedral B (space group R-3m) and H₂ molecules.", "Magnetism: no moments survive from a start with parallel spins.", "Band gap (vdW-DF2): 6.14 eV, indirect, from Γ to a point near k = (0, 0, 0.19). At their nearest, the two edges' k-points lie 0.18 Å⁻¹ apart. The least direct gap is 6.15 eV, at a point near k = (0, 0, 0.19). Here k is in the reciprocal axes of the conventional cell."]}, "run_times": {"this_calculation": ["VASP, vdW-DF2 single point (12 atoms, 36 k-points, spin-polarised, light settings): 28 s on 16 vCPUs (AMD EPYC).", "The learned potential PET-OMat, finite-difference Hessian to precondition DFT's relaxation, 2 runs (12 atoms): 7 to 10 s each on 4 vCPUs (AMD EPYC).", "VASP, vdW-DF2 relaxation, 2 runs (12 atoms): 71 s (36 k-points, 5 steps) and 78 s (150 k-points, 3 steps) on 16 vCPUs (AMD EPYC).", "VASP, vdW-DF2 single point with band energies (12 atoms, 64 k-points, bands at 87 k-points): 52 s on 16 vCPUs (AMD EPYC).", "Together these used 62 vCPU-minutes."]}}